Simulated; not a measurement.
{"formula": "Sc3PdPt2", "space_group": "P-3m1", "property": "Bader charges", "method": {"name": "r²SCAN, with Bader's analysis of the density", "program": "our DFT code", "known_error": "In our tests on over 100 crystals, our DFT code's and VASP's mean charges of an element differed by 0.01 e in the median, and by about 0.3 e at most, in perchlorates, where our DFT code's match a calculation with all the electrons."}, "notes": ["A Bader charge is not an oxidation state: in a salt it's usually smaller, and in an alloy it also counts how the atoms share the space.", "Our own script averages the atoms' charges, and gives any maximum of the density on a bond between two like atoms of a non-metal or metalloid to those atoms.", "Electrons between the atoms, as in an electride, count as an atom's unless the density has a maximum there.", "The values leave out spin–orbit coupling."], "values": {"mean_charges_e": {"Sc": 1.66, "Pd": -1.24, "Pt": -1.87}, "mean_basin_volumes_Å3": {"Sc": 10.3, "Pd": 22.4, "Pt": 26.6}}, "structure": {"cell": {"a": 4.645, "c": 5.694}, "sites": [["Sc", "1a", 0, 0, 0], ["Sc", "2d", "1/3", "2/3", 0.3303], ["Pd", "1b", 0, 0, 0.5], ["Pt", "2d", "1/3", "2/3", 0.8237]], "relaxed_in": "r²SCAN", "starting_structure": "a calculated one from the Alexandria database"}, "ground_state": {"method": "r²SCAN", "program": "our DFT code", "energy_above_hull_meV_per_atom": 0, "magnetic_order": "none"}, "run_times": {"this_property": ["Our DFT code, r²SCAN single point with Bader charges (6 atoms, 972 k-points): 18 s on 4 vCPUs (AMD EPYC)."]}}